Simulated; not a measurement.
{"formula": "Ag2SnTeS2", "space_group": "Imm2", "property": "point defect", "of": {"defect": "Sn vacancy"}, "method": {"name": "HSE06 supercell at one k-point, with the atoms held where r²SCAN+rVV10 left them after a search in PBEsol, and corrected for its size", "program": "VASP 6.6.1, with our DFT code for the band gap and the permittivities, our DFT code for the step to the valence-band top, and pydefect 0.10.1 for the correction", "known_error": "This sort of defect wasn't checked systematically, but donors' levels deeper than 0.1 eV were 0.3 eV from measured ones on average, and anion vacancies' 0.5 eV. Any check of this hybrid's levels against measurement, here or in the notes, used r²SCAN's step from the supercell's highest filled level to the valence-band top. None was repeated with the hybrid's own step, which is used here. That step is calculated in our DFT code, and is taken to be the same in VASP."}, "notes": ["The remaining notes are on the crystal's structure and ground state.", "r²SCAN+rVV10 puts Cu's and Ag's filled d levels too high, so such a compound's gap is typically 0.6 to 1.1 eV too narrow, and can close."], "caution": "Some of these results are doubtful; see the notes after them.", "structure": {"cell": {"a": 4.295, "b": 12.346, "c": 6.053}, "sites": [["Ag", "4d", 0, 0.3155, 0], ["Sn", "2a", 0, 0, 0.0825], ["Te", "2b", 0, 0.5, 0.284], ["S", "4d", 0, 0.1661, 0.286]], "relaxed_in": "r²SCAN+rVV10", "starting_structure": "a calculated one, made by putting other elements into a structure from the Materials Project or the Crystallography Open Database and relaxing it with the learned potential PET-OMat"}, "values": {"host_band_gap_eV": 0.94, "stable_charges": [0], "transition_levels": []}, "ground_state": {"method": "r²SCAN+rVV10", "program": "our DFT code", "energy_above_hull_meV_per_atom": 67, "magnetic_order": "none"}, "notes_on_the_results": {"notes": ["Charges from +2 to −4 were calculated, in a supercell of 48 atoms whose images lie 10.5 Å apart. There, at one mean-value k-point, away from Γ, VASP relaxed 47 defect structures with PBEsol, and then, with r²SCAN+rVV10, the best at each charge that the defect held. A relaxation stops, often at its first step in the second functional, once it is predicted to gain under 4 meV more in the first or 8 meV in the second, and that gain is counted. One that runs out of steps may have up to 50 meV left. The size correction (after Kumagai and Oba) uses a static permittivity of 10.4 to 12.3 by axis, from our DFT code's perturbation theory with r²SCAN. That functional gives this crystal a direct gap of only 0.37 eV, so the permittivity is a rough one, from a coarse k-mesh that avoids the points of high symmetry.", "VASP then ran HSE06 on five of the defect's structures and on the perfect cell, with the atoms held. Those are the states that were stable in r²SCAN or might become so, and the hybrid hasn't tested any other charge. The valence-band top is the perfect cell's highest level, moved by HSE06's own step from its k-point to the true top, and the gap of 0.9 eV is HSE06's by our DFT code. These values leave out spin–orbit coupling, which hardly changes the ground state's gap. The step from the perfect cell's highest filled level to the valence-band top is 0.33 eV, by two HSE06 runs in our DFT code on r²SCAN+rVV10's structures: the perfect supercell at its one k-point, and the crystal's own cell on a k-mesh. Having only one k-point shifts that level, usually downwards through the exact exchange, and counting the step from it cancels that error.", "A hybrid can put a charge's structures and spins in another order than r²SCAN+rVV10 does, and tends to favour bonds between anions. So any other one that r²SCAN+rVV10 had relaxed was to be repeated too, if by r²SCAN+rVV10's differences of energy it would come within 0.2 eV of being stable in HSE06, within 0.5 eV at a charge that HSE06 hadn't yet run, or within 0.8 eV where it has more such bonds than r²SCAN+rVV10's choice. That added one run, at a charge of 0, but that changes none of the stable states.", "The defect is neutral at every Fermi level, with no level found in the gap. No positive state was found to be stable in the gap (though the crossing (+1/0) lies only 0.06 eV inside the valence band). No negative state was found to be stable in the gap (though the crossing (0/−1) lies only 0.07 eV inside the conduction band).", "Counting from the valence-band top, the study from r²SCAN+rVV10's energies, in the same gap, has no level in the gap.", "At a charge of 0, one Te atom nearby moves 2.4 Å, into the empty site, and then has 2 S at 2.39 Å and 1 Te at 3.09 Å.", "At a charge of +2 at least one starting structure didn't settle, or rearranged the whole cell, and is left out. At a charge of −2 or above, the vacancy's holes can bond the anions around it in many ways. So further starting structures brought those anions together, or moved one towards the empty site. The most promising new structures, if any, were also relaxed in r²SCAN+rVV10, and count where it finds them clearly lower. A still lower one isn't ruled out.", "At a charge of 0 it has in effect become Te on Sn's site beside a vacancy of Te. No barrier to that change was calculated, so a plain vacancy may persist, with other levels. Only the nearest neighbours are listed, so longer bonds may be left out."]}, "run_times": {"this_property": ["Our DFT code, r²SCAN single point, 2 runs (6 atoms): 9 s (72 k-points) and 19 s (243 k-points) on 4 vCPUs.", "Our DFT code, r²SCAN single point with band energies, 5 runs (6 atoms, 135 k-points): from 8 s (bands at 8 k-points) to 14 s (bands at 5 k-points) on 4 vCPUs, summing to 51 s.", "Our DFT code, HSE06 single point with band energies (6 atoms, 135 k-points, bands at 4 k-points): 50 s on 16 vCPUs (AMD EPYC).", "Our DFT code, HSE06 single point (6 atoms, 135 k-points): 38 s on 16 vCPUs (AMD EPYC).", "Our DFT code, r²SCAN DFPT permittivity and Born charges with their ground state (6 atoms, 48 k-points): 2.9 min on 4 vCPUs (Intel Xeon 6975P-C).", "Our DFT code, r²SCAN DFPT Γ-point phonons with their ground state (6 atoms, 48 k-points): 12 min on 4 vCPUs (Intel Xeon Platinum 8488C).", "pydefect, finite-size charge corrections, 50 runs: 2 to 5 s each on 4 vCPUs, summing to 2.0 min.", "Our DFT code, HSE06 single point of the perfect supercell for the step to the valence-band top (48 atoms, 1 k-point): 34 s on 16 vCPUs (Intel Xeon).", "Our DFT code, HSE06 single point with band edges for the step to the valence-band top (6 atoms, 120 k-points): 32 s on 16 vCPUs (Intel Xeon).", "Its runs, timed or not, include those on the perfect crystal, and the semilocal search for the defect's structures."]}}